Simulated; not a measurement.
{"material": "amorphous SiO₂/largely crystalline HfO₂ with an oxide layer of 75% Ta and 25% Ga", "family": "dipole layers between amorphous silica and largely crystalline hafnia", "design": {"dopant": "Ga", "codopant": "Ta", "share": 75}, "added_cations_1e14_per_cm2": {"Ga": 1.81, "Ta": 5.44}, "method": "Learned potentials made this structure. NEP89 quenched the two films, and PET-MAD relaxed them, and then, with every mass set to 25 u, melted the middle of the stack at 5000 K, held it at 3200 K for 4.5 ps, cooled it to 1400 K in 9 ps and then to 100 K, and relaxed it. r²SCAN at 500 eV (PAW, Γ point, dipole correction) then relaxed it for up to 12 steps, towards 0.12 eV/Å. Atoms tagged 0 stayed where the potentials put them, and those tagged 2 moved as one body. The undoped stacks' and crystalline oxides' values were calculated beforehand in the DFT code, with the same PAW files. A threshold shift is the vacuum step of a blank, which is the same stack with a layer of HfO₂, less this stack's.", "check_against_measurements": "This method missed its check: for six elements, differences between mean shifts were 0.32 V off, where 0.25 was allowed and predicting no change gives 0.44. That supports a large change's direction, and not its size. The other quantities are unchecked. No measured shift was compared for Ga.", "limits": "There is no silicon channel, gate metal or fixed charge, and the layer was put at the interface by hand. The potentials have no explicit long-range electrostatics. PET-MAD's energies favour large dipoles more than r²SCAN's do, so it probably exaggerates differences between layers. The slab's free faces can set its gap. The melt's height is fixed by an assumed volume for each oxide, which the added thickness mostly repeats.", "note": "This is one small glass. Its step scatters from glass to glass by 0.6 to 1.2 V, depending on the layer, so only the mean of many is a prediction. A state's shares are as the DFT code divides it among the atoms, and another division would give other shares.", "zero_of_the_shifts": "The blank only adds HfO₂ to HfO₂, which should shift nothing, yet its vacuum step lies 0.26 ± 0.05 V from that of the stack with no layer, for an unknown cause. So the zero of these shifts is unsure by about that much, and those from the blank were mostly more negative than the measured ones. This layer's mean shift is negative from the blank and positive from the stack with no layer, so the calculation doesn't show which way it moves a threshold.", "threshold_shift_of_all_cells_V": {"mean": -0.124, "standard_error": 0.075, "cells": 127, "mean_from_the_stack_with_no_layer": 0.145}, "r2SCAN": {"vacuum_step_hafnia_less_silica_eV": -0.692, "slab_gap_eV": 3.344, "highest_filled_state_shares": {"O": 0.94, "Si": 0.0, "Hf": 0.05, "Ga": 0.0, "Ta": 0.01}, "lowest_empty_state_shares": {"O": 0.41, "Si": 0.0, "Hf": 0.08, "Ga": 0.02, "Ta": 0.49}, "threshold_shift_V": -0.075, "largest_force_left_eV_per_angstrom": 0.109, "dopants": {"Ga": {"effective_coordination_number": 3.31, "oxygen_bond_angstrom": 1.799, "share_of_its_oxygens_on_Si": 0.57, "share_of_its_oxygens_on_Hf": 0.29}, "Ta": {"effective_coordination_number": 5.01, "oxygen_bond_angstrom": 1.931, "share_of_its_oxygens_on_Si": 0.24, "share_of_its_oxygens_on_Hf": 0.64}}, "Si_O_Si_bridges": 42, "oxygens_on_one_Si": 12, "O_O_bonds": 0}, "structure_from_the_learned_potentials": {"cell_angstrom": [10.5, 10.5, 30.0], "elements": "O Si Si O O Si Si O O Si O O O O O O Si Si O O O O O Si O O O O O Si O O Si Si Si O O O O O Si O Si O O Si O Si O O O O O O Si Si Si O Si O Si O O O O O Si Si Si O O O O O Hf O O O O O Hf O Hf O Hf O O O O Hf O O O O O Hf O Hf Hf O Hf O O Hf Hf O O O O Hf O O Hf O O Hf Hf O Hf Hf O Hf Hf O O O Hf O O O O Hf O Hf O O Hf Hf O O O O O O O Ga O O O Ta O Ga O Ta O O O O O Ta Ta O Ta O Ta O O O O O", "tags": "10001001011011011111001100001111101001110010110010011001110010110010011122221221212122121122222112222121121211221221121211111121211221122211111111111111111111111111111111", "positions_angstrom": [[1.222, 1.779, 10.892], [0.858, 0.258, 6.779], [0.683, 7.931, 6.431], [0.767, 7.976, 8.061], [4.911, 2.394, 14.232], [5.648, 7.048, 6.686], [1.409, 3.101, 6.844], [4.391, 9.18, 10.846], [6.904, 7.275, 5.633], [1.691, 1.491, 12.433], [0.376, 10.404, 16.005], [8.52, 2.298, 8.306], [2.524, 2.704, 13.086], [5.554, 0.489, 11.913], [2.857, 6.079, 8.151], [2.812, 0.26, 12.338], [9.348, 6.407, 17.332], [3.377, 2.827, 14.483], [8.95, 7.687, 11.269], [2.232, 8.485, 9.79], [10.346, 3.455, 6.586], [1.143, 9.414, 5.897], [2.626, 5.52, 12.586], [9.443, 9.153, 11.597], [4.306, 6.373, 6.03], [8.108, 4.556, 7.085], [7.948, 8.412, 7.718], [8.141, 2.042, 5.833], [10.172, 9.035, 13.032], [7.837, 2.74, 9.704], [8.198, 5.339, 11.906], [1.457, 6.107, 10.303], [4.819, 7.664, 11.304], [8.178, 8.204, 6.097], [6.866, 0.136, 10.88], [1.36, 10.481, 8.302], [1.685, 6.778, 5.903], [3.581, 1.292, 10.044], [8.165, 10.175, 11.69], [7.726, 3.468, 18.497], [8.206, 0.493, 6.387], [6.148, 6.028, 7.834], [9.294, 4.148, 12.022], [6.993, 0.261, 7.482], [0.347, 4.431, 11.779], [3.979, 0.184, 11.222], [1.627, 2.932, 8.431], [8.802, 3.104, 6.91], [10.335, 9.577, 10.287], [5.395, 8.51, 7.415], [6.852, 3.969, 9.336], [8.874, 3.058, 10.889], [4.057, 6.706, 10.265], [9.749, 0.4, 6.901], [2.838, 5.842, 6.557], [2.313, 2.426, 9.863], [7.86, 6.582, 10.938], [6.385, 7.21, 11.197], [6.639, 9.308, 8.15], [1.596, 1.596, 6.211], [1.81, 4.928, 11.347], [2.412, 4.269, 6.271], [6.579, 9.526, 9.733], [6.918, 1.536, 10.159], [9.667, 7.594, 5.908], [8.064, 9.692, 5.392], [2.624, 6.906, 9.539], [0.899, 9.18, 9.152], [7.376, 5.182, 8.402], [8.202, 6.134, 9.405], [10.202, 2.49, 16.111], [2.731, 3.828, 10.554], [4.563, 6.446, 22.796], [4.233, 8.195, 24.607], [3.084, 9.946, 24.182], [7.041, 4.696, 24.561], [5.891, 4.798, 21.028], [9.486, 8.198, 24.605], [7.084, 9.949, 22.602], [7.685, 1.414, 16.432], [0.42, 1.196, 23.075], [9.953, 7.887, 17.752], [5.677, 4.695, 23.083], [5.438, 8.19, 17.034], [3.087, 2.945, 24.179], [1.789, 4.701, 24.558], [6.02, 1.134, 20.87], [7.09, 6.44, 22.6], [7.765, 1.459, 13.815], [7.471, 9.718, 20.497], [4.56, 2.946, 22.788], [4.559, 9.948, 22.797], [9.811, 6.449, 22.792], [1.788, 1.196, 24.548], [9.485, 4.701, 24.608], [1.777, 10.071, 20.352], [2.188, 4.071, 17.172], [8.34, 6.446, 24.185], [5.675, 1.198, 23.086], [9.483, 1.192, 24.603], [8.338, 2.947, 24.19], [5.384, 1.157, 17.329], [1.835, 2.95, 22.595], [1.932, 2.743, 20.455], [6.426, 9.966, 16.614], [7.09, 2.946, 22.603], [3.084, 4.487, 19.94], [9.811, 2.95, 22.799], [8.669, 2.197, 20.381], [9.56, 3.784, 19.599], [9.804, 9.946, 22.786], [7.044, 8.195, 24.553], [7.398, 6.339, 20.51], [1.835, 9.943, 22.594], [1.839, 6.445, 22.595], [6.9, 3.077, 20.568], [4.641, 0.872, 19.311], [4.229, 1.2, 24.607], [6.026, 6.262, 16.708], [3.087, 6.445, 24.183], [3.49, 9.653, 19.207], [1.321, 1.804, 17.096], [4.872, 8.019, 19.148], [0.949, 8.255, 20.84], [3.543, 7.156, 20.276], [0.684, 1.162, 20.979], [0.426, 4.7, 23.08], [0.65, 2.809, 18.836], [1.792, 8.198, 24.552], [1.473, 6.602, 18.471], [5.35, 2.937, 19.078], [8.338, 9.945, 24.184], [7.041, 1.2, 24.562], [1.805, 6.428, 20.454], [0.662, 4.568, 20.876], [4.231, 4.692, 24.602], [0.424, 8.199, 23.077], [5.673, 8.197, 23.083], [6.239, 6.462, 18.837], [3.2, 1.158, 20.753], [5.938, 8.223, 20.912], [8.378, 4.672, 20.958], [6.102, 9.81, 18.942], [2.498, 7.007, 15.326], [5.757, 10.068, 14.828], [5.983, 1.015, 13.812], [9.237, 3.697, 13.563], [0.048, 5.774, 16.401], [2.643, 1.921, 15.615], [1.915, 5.92, 16.837], [8.348, 9.474, 16.37], [0.043, 10.226, 14.274], [9.172, 5.652, 18.741], [8.663, 2.629, 14.999], [4.315, 7.51, 12.817], [7.452, 3.814, 15.766], [3.336, 4.423, 14.828], [0.407, 1.188, 13.328], [8.451, 8.046, 20.56], [3.649, 6.194, 14.061], [3.849, 4.053, 18.278], [5.318, 4.218, 16.929], [6.588, 2.756, 17.231], [3.062, 2.19, 18.453], [9.764, 9.695, 17.589], [7.968, 6.52, 16.53], [8.752, 10.29, 19.007], [5.341, 6.192, 14.856], [0.956, 0.069, 18.403], [3.819, 5.978, 17.634]]}, "structure_after_r2SCAN": {"cell_angstrom": [10.5, 10.5, 30.0], "elements": "O Si Si O O Si Si O O Si O O O O O O Si Si O O O O O Si O O O O O Si O O Si Si Si O O O O O Si O Si O O Si O Si O O O O O O Si Si Si O Si O Si O O O O O Si Si Si O O O O O Hf O O O O O Hf O Hf O Hf O O O O Hf O O O O O Hf O Hf Hf O Hf O O Hf Hf O O O O Hf O O Hf O O Hf Hf O Hf Hf O Hf Hf O O O Hf O O O O Hf O Hf O O Hf Hf O O O O O O O Ga O O O Ta O Ga O Ta O O O O O Ta Ta O Ta O Ta O O O O O", "tags": "10001001011011011111001100001111101001110010110010011001110010110010011122221221212122121122222112222121121211221221121211111121211221122211111111111111111111111111111111", "positions_angstrom": [[1.171, 1.723, 10.859], [0.858, 0.258, 6.779], [0.683, 7.931, 6.431], [0.767, 7.976, 8.061], [4.736, 2.262, 14.3], [5.648, 7.048, 6.686], [1.409, 3.101, 6.844], [4.359, 9.1, 10.918], [6.904, 7.275, 5.633], [1.611, 1.405, 12.402], [0.255, 10.133, 15.983], [8.52, 2.298, 8.306], [2.41, 2.628, 13.076], [5.489, 0.478, 11.883], [2.857, 6.079, 8.151], [2.749, 0.192, 12.309], [9.337, 5.971, 17.164], [3.185, 2.679, 14.523], [8.907, 7.701, 11.176], [2.209, 8.448, 9.81], [10.346, 3.455, 6.586], [1.143, 9.414, 5.897], [2.651, 5.381, 12.588], [9.406, 9.145, 11.555], [4.306, 6.373, 6.03], [8.108, 4.556, 7.085], [7.948, 8.412, 7.718], [8.141, 2.042, 5.833], [10.125, 8.95, 12.98], [7.824, 2.732, 9.705], [8.222, 5.34, 11.92], [1.453, 6.039, 10.322], [4.799, 7.592, 11.363], [8.178, 8.204, 6.097], [6.822, 0.14, 10.883], [1.36, 10.481, 8.302], [1.685, 6.778, 5.903], [3.536, 1.211, 10.02], [8.131, 10.166, 11.666], [7.518, 3.015, 18.448], [8.206, 0.493, 6.387], [6.148, 6.028, 7.834], [9.267, 4.107, 12.055], [6.993, 0.261, 7.482], [0.33, 4.374, 11.825], [3.936, 0.12, 11.216], [1.627, 2.932, 8.431], [8.802, 3.104, 6.91], [10.325, 9.591, 10.27], [5.395, 8.51, 7.415], [6.852, 3.969, 9.336], [8.85, 3.042, 10.897], [4.023, 6.65, 10.316], [9.749, 0.4, 6.901], [2.838, 5.842, 6.557], [2.284, 2.363, 9.852], [7.848, 6.556, 10.937], [6.361, 7.148, 11.212], [6.639, 9.308, 8.15], [1.596, 1.596, 6.211], [1.789, 4.839, 11.353], [2.412, 4.269, 6.271], [6.525, 9.53, 9.728], [6.894, 1.531, 10.146], [9.667, 7.594, 5.908], [8.064, 9.692, 5.392], [2.608, 6.865, 9.563], [0.899, 9.18, 9.152], [7.376, 5.182, 8.402], [8.204, 6.116, 9.404], [10.077, 2.219, 16.032], [2.716, 3.747, 10.567], [4.393, 5.841, 22.698], [4.062, 7.59, 24.509], [2.914, 9.341, 24.083], [6.871, 4.091, 24.463], [5.724, 4.209, 20.906], [9.316, 7.594, 24.506], [6.914, 9.344, 22.503], [7.59, 1.145, 16.261], [0.25, 0.591, 22.976], [9.892, 7.456, 17.633], [5.507, 4.09, 22.984], [5.388, 7.6, 16.792], [2.917, 2.34, 24.08], [1.619, 4.096, 24.459], [5.88, 0.518, 20.745], [6.92, 5.835, 22.501], [7.577, 1.456, 13.705], [7.251, 9.094, 20.391], [4.39, 2.341, 22.69], [4.388, 9.344, 22.698], [9.641, 5.844, 22.693], [1.618, 0.591, 24.449], [9.315, 4.096, 24.509], [1.636, 9.467, 20.251], [2.052, 3.583, 17.221], [8.17, 5.841, 24.086], [5.505, 0.593, 22.988], [9.313, 0.587, 24.504], [8.168, 2.342, 24.091], [5.311, 0.605, 17.248], [1.665, 2.345, 22.497], [1.762, 2.14, 20.383], [6.287, 9.411, 16.484], [6.92, 2.342, 22.505], [2.925, 3.919, 19.954], [9.641, 2.345, 22.701], [8.543, 1.679, 20.216], [9.414, 3.305, 19.472], [9.634, 9.341, 22.688], [6.874, 7.591, 24.455], [7.19, 5.777, 20.429], [1.665, 9.338, 22.496], [1.669, 5.84, 22.496], [6.771, 2.487, 20.472], [4.484, 0.269, 19.194], [4.059, 0.596, 24.509], [6.081, 5.647, 16.57], [2.917, 5.84, 24.084], [3.334, 9.059, 19.056], [1.174, 1.402, 17.026], [4.671, 7.379, 18.955], [0.776, 7.664, 20.743], [3.366, 6.611, 20.185], [0.538, 0.556, 20.885], [0.256, 4.095, 22.982], [0.489, 2.259, 18.774], [1.621, 7.593, 24.453], [1.351, 6.011, 18.35], [5.187, 2.357, 18.994], [8.168, 9.34, 24.085], [6.871, 0.595, 24.464], [1.639, 5.851, 20.347], [0.489, 3.989, 20.783], [4.061, 4.087, 24.504], [0.254, 7.595, 22.978], [5.503, 7.592, 22.984], [6.154, 5.902, 18.664], [3.055, 0.559, 20.638], [5.744, 7.595, 20.769], [8.23, 4.144, 20.845], [5.922, 9.179, 18.784], [2.536, 6.796, 15.4], [5.687, 9.833, 14.702], [5.845, 0.898, 13.857], [9.148, 3.617, 13.578], [0.027, 5.388, 16.183], [2.456, 1.63, 15.514], [1.886, 5.429, 16.68], [8.243, 9.132, 16.261], [-0.03, 10.116, 14.246], [9.131, 5.102, 18.498], [8.521, 2.502, 14.974], [4.317, 7.411, 12.893], [7.292, 3.618, 15.838], [2.99, 4.273, 14.964], [0.319, 1.06, 13.269], [8.278, 7.454, 20.48], [3.628, 6.046, 14.066], [3.695, 3.551, 18.29], [5.103, 3.693, 16.858], [6.402, 2.288, 17.18], [2.928, 1.649, 18.367], [9.637, 9.261, 17.537], [7.955, 6.181, 16.372], [8.568, 9.722, 18.951], [5.299, 5.627, 14.712], [0.813, -0.444, 18.352], [3.729, 5.506, 17.652]]}, "run_times": ["melt and quench of 2 cells with the learned potential PET-MAD, 64 runs (170 atoms): 2,412 to 5,219 s each on 4 vCPUs (AMD EPYC, Intel Xeon).", "r²SCAN relaxation, 128 runs (170 atoms): 120 to 754 s each on 16 vCPUs (AMD EPYC, Intel Xeon).", "HSE06 single point, 4 runs (170 atoms): 473 to 785 s each on 16 vCPUs (AMD EPYC, Intel Xeon)."]}